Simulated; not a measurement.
{"formula": "UNpMnFe", "space_group": "F-43m", "property": "Mössbauer parameters", "of": {"nucleus": "57Fe"}, "method": {"name": "r²SCAN", "program": "dft"}, "notes": ["The parameters are for atoms at rest. Velocities are for the γ ray of 14.41 keV.", "The isomer shift is against α-iron, at room temperature, from the density at the nucleus by a straight line that is fitted to the measured shifts of 37 sites. A negative field opposes the moment. The field's orbital and dipolar parts are left out. It isn't given as a value for a metal that is under two thirds Fe or has a platinum metal, since in our tests it was 8 to 20 T too small in FeNi, FePt and FeRh, so a small one can even have the wrong sign.", "The values leave out spin–orbit coupling.", "The remaining notes are on the crystal's structure and ground state.", "A partly filled 5f shell has several states in r²SCAN, and a calculation can end in one that is up to 0.1 eV per atom above the lowest, with another gap and another ranking of the magnetic orders. In our tests, r²SCAN's volumes for metals with moments on uranium, plutonium or americium ran from 6% too small to 15% too large.", "The ground state's moments on uranium and neptunium are the spins alone, without the orbital moments that spin–orbit coupling brings. The real moments on uranium and neptunium, and their order, may be quite different, and in many such metals they vanish.", "DFT can miss strong correlation in the 5f bands of uranium and neptunium, so the real states at the Fermi level may be quite different.", "r²SCAN can give a metal moments that are too large, or that the real one lacks, and can choose the wrong order."], "structure": {"cell": {"a": 6.39}, "sites": [["U", "4a", 0, 0, 0], ["Np", "4c", 0.25, 0.25, 0.25], ["Mn", "4d", 0.75, 0.75, 0.75], ["Fe", "4b", 0.5, 0.5, 0.5]], "relaxed_in": "r²SCAN", "starting_structure": "a calculated one from the Alexandria database"}, "values": {"sites": {"Fe": {"isomer_shift_mm_per_s": -0.1, "quadrupole_splitting_mm_per_s": 0, "contact_hyperfine_field_T": null, "spin_moment_in_atomic_sphere_μB": 2.55}}}, "ground_state": {"method": "r²SCAN", "program": "dft", "energy_above_hull_meV_per_atom": 0, "magnetic_order": "ferrimagnetic"}, "notes_on_the_results": {"notes": ["At Fe the calculation gives a contact hyperfine field of +3.9 T.", "By Löwdin's projections, Fe's d orbitals hold 6.60 electrons. These counts move charge from anions to cations, so they compare only between sites with like neighbours, and to about 0.03 electron."]}, "run_times": {"this_property": ["r²SCAN single point with electric field gradients (4 atoms, 25×25×25 k-mesh, spin-polarised): 2.3 min on 16 vCPUs (Intel Xeon).", "r²SCAN single point with electric field gradients (4 atoms, 18×18×18 k-mesh, spin-polarised): 4.4 min on 4 vCPUs (Intel Xeon).", "r²SCAN single point (4 atoms, 15×15×15 k-mesh, spin-polarised): 2.7 min on 4 vCPUs (Intel Xeon).", "Together these used 65 vCPU-minutes."]}}